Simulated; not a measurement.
{"formula": "SrLaCuSbO6", "space_group": "Pc", "property": "relaxed structure and formation energy", "method": {"name": "r²SCAN", "program": "dft", "known_error": "On oxides and halides in our tests, it missed measured formation enthalpies by 0.07 eV per atom and volumes by 1% on average. Its competing phases and elements may have used any of our builds. Put on one zero, their energies agreed within 0.13 meV per atom in nine of ten, but about one magnetic run in fifty ended in another state."}, "notes": ["A learned potential took the relaxation's first steps, and DFT finished it. No distortion of lower symmetry was looked for, except any that an order of spins or orbitals brings, so the crystal may be unstable against one.", "The values with spin–orbit coupling rest on a further run, with no atom moved and the spins started along c. All the others leave it out.", "The hull is built from a list of measured and predicted phases of these elements, in the same method. Most of those were relaxed by a learned potential and then loosely by DFT, which in a few left the potential's cell as it was.", "In our tests the cohesive energies of 22 transition metals missed by 0.4 eV per atom on average, and a compound carries its elements' errors in proportion.", "A label such as O1 counts that element's sites, in the structure's order.", "Our list of phases has no other structure of this formula, so none was compared.", "The relaxed crystal is itself among the listed phases, one from the Materials Project.", "Its gap is called direct or indirect in the zone of the magnetic cell, which is twice as large as the crystal's primitive cell and folds its bands.", "r²SCAN can choose the wrong magnetic order, or give one to a crystal that really has none."], "caution": "Some of these results are doubtful; see the notes after them.", "structure": {"cell": {"a": 5.488, "b": 5.5, "c": 10.092, "beta": 122.23}, "sites": [["Sr", "2a", 0, 0.224, 0], ["La", "2a", 0.4642, 0.2813, 0.495], ["Cu", "2a", 0.238, 0.2484, 0.7496], ["Sb", "2a", 0.7344, 0.2496, 0.2478], ["O", "2a", 0.0073, 0.4743, 0.7945], ["O", "2a", 0.0647, 0.034, 0.292], ["O", "2a", 0.4164, 0.4755, 0.2073], ["O", "2a", 0.475, 0.0363, 0.7016], ["O", "2a", 0.5781, 0.2673, 0.0226], ["O", "2a", 0.8741, 0.2394, 0.4723]], "relaxed_in": "r²SCAN", "before_relaxation": {"source": "a calculated one from the Materials Project", "space_group": "Pc", "cell": {"a": 5.517, "b": 5.564, "c": 10.186, "beta": 121.84}, "sites": [["Sr", "2a", 0, 0.2184, 0], ["La", "2a", 0.4595, 0.2899, 0.4942], ["Cu", "2a", 0.2392, 0.2474, 0.7503], ["Sb", "2a", 0.7334, 0.2493, 0.2477], ["O", "2a", 0.0066, 0.4709, 0.7983], ["O", "2a", 0.0734, 0.0405, 0.2956], ["O", "2a", 0.4082, 0.4722, 0.2036], ["O", "2a", 0.4778, 0.0422, 0.6975], ["O", "2a", 0.5808, 0.272, 0.0233], ["O", "2a", 0.8638, 0.2368, 0.4706]]}}, "values": {"formation_energy_eV_per_atom": -2.351, "energy_above_hull_meV_per_atom": 31, "cohesive_energy_eV_per_atom": 5.27, "band_gap_eV": 1.28, "gap_is_direct": false, "least_direct_gap_eV": 1.41, "density_g_per_cm3": 6.55, "volume_Å3_per_atom": 12.88, "magnetic_order": "antiferromagnetic", "kind_of_order_is_decided_in_this_method": true, "net_moment_μB_per_formula_unit": 0.0, "formation_energy_with_spin_orbit_eV_per_atom": -2.348, "band_gap_with_spin_orbit_eV": 1.27, "dimensions_of_bonding": 3, "is_polar": true, "nearest_neighbours_Å": {"Sb–O": 1.96, "Cu–O": 1.97, "La–O": 2.39, "Sr–O": 2.46}, "neighbours": {"Sr": "10 O at 2.46 to 3.07 Å [2 more O at 3.39 to 3.41 Å]", "La": "10 O at 2.39 to 3.13 Å [2 more O at 3.47 to 3.51 Å]", "Cu": "6 O (4 at 1.97 to 1.99 and 2 at 2.37 to 2.42 Å) [CuO₆ octahedron, uneven bonds, angles 85 to 96°]", "Sb": "6 O at 1.96 to 2.01 Å [SbO₆ octahedron, angles 86 to 94°]", "O1": "1 Cu at 1.99 Å, 1 Sb at 2.00 Å (Cu–O–Sb 155°), 1 Sr at 2.51 Å and 2 La at 2.60 and 3.09 Å", "O2 and O4": "1 Cu at 1.98 to 1.99 Å, 1 Sb at 2.00 to 2.01 Å (Cu–O–Sb 152 to 153°), 1 La at 2.46 Å and 2 Sr at 2.71 to 3.03 Å", "O3": "1 Cu at 1.97 Å, 1 Sb at 2.00 Å (Cu–O–Sb 156°), 1 Sr at 2.53 Å and 2 La at 2.66 and 2.97 Å", "O5": "1 Sb at 1.96 Å, 1 Cu at 2.37 Å, 1 Sr at 2.46 Å and 2 La at 2.54 and 3.06 Å", "O6": "1 Sb at 1.97 Å, 1 La at 2.39 Å, 1 Cu at 2.42 Å and 2 Sr at 2.62 and 3.01 Å"}, "shortest_distances_of_other_pairs_Å": {"La–Cu": 3.33, "Sr–Cu": 3.36, "La–Sb": 3.37, "Sr–Sb": 3.38, "Sr–La": 3.75, "Cu–Sb": 3.87}, "lowest_mixture_of_other_formulas": [{"formula": "Sr5La6Sb4O24", "space_group": "C2/c", "share_of_atoms": 0.433, "formation_energy_eV_per_atom": -2.934, "structure_is_by_analogy": true}, {"formula": "Sr2Sb2O7", "space_group": "Imma", "share_of_atoms": 0.244, "formation_energy_eV_per_atom": -2.335, "structure_is_from": "the Materials Project"}, {"formula": "CuO", "space_group": "C2/c", "share_of_atoms": 0.2, "formation_energy_eV_per_atom": -0.771, "structure_is_from": "the Materials Project"}, {"formula": "La3SbO7", "space_group": "Cmcm", "share_of_atoms": 0.122, "formation_energy_eV_per_atom": -3.158, "structure_is_from": "the Materials Project"}], "energy_above_that_mixture_meV_per_atom": 31}, "notes_on_the_results": {"notes": ["Through its 10 O, Sr shares faces with 2 La, 2 Cu and 2 Sb, edges with 4 La, 2 Cu and 2 Sb, and corners with 8 Sr. Through its 10 O, La shares faces with 2 Sr, 2 Cu and 2 Sb, edges with 4 Sr, 2 Cu and 2 Sb, and corners with 8 La. Through its 6 O, Cu shares faces with 2 Sr and 2 La, edges with 2 Sr and 2 La, and corners with 6 Sb. Through its 6 O, Sb shares faces with 2 Sr and 2 La, edges with 2 Sr and 2 La, and corners with 6 Cu.", "The formation energy is relative to fcc Sr (ferromagnetic in r²SCAN, unlike the real metal; the moments lower that metal by about 8 meV per Sr atom), double hcp La, fcc Cu, rhombohedral Sb and O₂ molecules.", "Without a U, the gap in r²SCAN of a compound with moments on an open d shell can be several times too narrow."]}, "run_times": {"relaxation_and_ground_state": ["The learned potential PET-MAD, first guess at the structure, which DFT may not use (20 atoms): 16 s on 4 vCPUs (Intel Xeon).", "r²SCAN single point, 6 runs (20 atoms): from 17 s (36 k-points, light settings) to 38 s (48 k-points, spin-polarised, light settings) on 4 vCPUs (AMD EPYC), summing to 3.1 min.", "r²SCAN single point, 15 runs (spin-polarised): from 13 s (20 atoms, 36 k-points, light settings) to 72 s (40 atoms, 96 k-points) on 16 vCPUs (AMD EPYC), summing to 6.4 min.", "r²SCAN relaxation, 2 runs (spin-polarised, 5 steps): 45 s (20 atoms, 36 k-points) and 4.4 min (40 atoms, 96 k-points) on 16 vCPUs (AMD EPYC).", "r²SCAN single point with band energies, 4 runs (40 atoms, spin-polarised): from 57 s (18 k-points, bands at 13 k-points) to 3.6 min (96 k-points, bands at 73 k-points) on 16 vCPUs (AMD EPYC), summing to 9.1 min.", "r²SCAN+SOC single point with band energies (40 atoms, 18 k-points, bands at 13 k-points): 14 min on 16 vCPUs (AMD EPYC).", "Together these used 9.5 vCPU-hours."]}}